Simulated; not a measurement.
{"formula": "LaYFe2Si2", "space_group": "P4mm", "property": "magnetic moments under pressure", "method": {"name": "r²SCAN, from cells of slightly less and more volume with the shape and atoms relaxed, at 0 K", "program": "dft", "known_error": "In our tests of r²SCAN on three strongly magnetic metals, the net moment's fall with pressure was within 12% of the measured one in two of them, but three times too small in YFe₂, and in 29 crystals whose d ln m/d ln V was 1 or more, another meta-GGA found no magnetic order in half, and typically differed by a factor of two in the rest."}, "notes": ["The remaining notes are on the crystal's structure and ground state.", "r²SCAN puts the magnetic metals Cr, Fe and Co too low in energy beside many of their compounds, so one that has been made can seem unstable, most of all where that element is among its competing phases.", "r²SCAN can give a metal moments that are too large, or that the real one lacks, and can choose the wrong order."], "caution": "The crystal's structure or ground state is in some doubt; see the notes after the results.", "values": {"log_moment_slope_with_log_volume": 0.86, "hydrostatic_bulk_modulus_GPa": 71.7}, "structure": {"cell": {"a": 4.127, "c": 6.884}, "sites": [["La", "1a", 0, 0, 0], ["Y", "1b", 0.5, 0.5, 0.3636], ["Fe", "2c", 0.5, 0, 0.6643], ["Si", "1a", 0, 0, 0.4827], ["Si", "1b", 0.5, 0.5, 0.8437]], "relaxed_in": "r²SCAN", "starting_structure": "a calculated one from the Open Quantum Materials Database"}, "ground_state": {"method": "r²SCAN", "program": "dft", "energy_above_hull_meV_per_atom": 81, "magnetic_order": "antiferromagnetic"}, "notes_on_the_results": {"notes": ["With 2% less and more volume (steps of 0.02 in ln V), and the shape and atoms relaxed, in the same magnetic order, the pressure changes by +1.51 and −1.35 GPa, which is a bulk modulus of 71.7 GPa. Each 1% of volume changes a by 0.22% and c by 0.56%.", "The integral of the spin density's size, which is 0.97 μB per atom, changes by −1.86% when squeezed and by +1.59% when stretched, so d ln m/d ln V is 0.86.", "The remaining notes are on the crystal's structure and ground state.", "In its magnetic order, a distortion strains the crystal by up to 0.8%, which is averaged out in the structure that is given."]}, "run_times": {"this_property": ["r²SCAN relaxation in a fixed cell, 8 runs (12 atoms, 360 k-points, spin-polarised): from 50 s (2 steps) to 1.7 min (4 steps) on 16 vCPUs (AMD EPYC), summing to 10 min."]}}